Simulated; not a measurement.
{"formula": "GaAl3N4", "space_group": "Cm", "property": "point defect", "of": {"defect": "Si on Al's site", "site": ["Al", "2a", 0.4992, 0, 0.4999]}, "method": {"name": "DD-RSH-CAM supercell at one k-point, with the atoms held where r²SCAN left them after a search in PBEsol, and corrected for its size", "program": "VASP 6.6.1, with our DFT code for the band gap and the permittivities, and pydefect 0.10.1 for the correction", "known_error": "Seventeen donors' levels were 0.19 eV from measured ones on average, but the six deeper than 0.1 eV were 0.4 off and the worst 1.7."}, "notes": ["A DX centre isn't ruled out, since the search has missed that deep state of charge −1 in other such donors. Only the nearest neighbours are listed, so longer bonds may be left out.", "A shallow level's depth isn't the hybrid's own, since the model takes its mass and permittivity from the study in r²SCAN.", "The remaining notes are on the crystal's structure and ground state.", "The gap in r²SCAN is typically 20 to 30% too narrow, by our tests."], "caution": "Some of these results are doubtful; see the notes after them.", "values": {"host_band_gap_eV": 5.65, "stable_charges": [1, 0], "transition_levels": [{"charges": "+1/0", "above_valence_band_eV": 5.6, "below_conduction_band_eV": 0.05, "kind": "shallow donor"}]}, "structure": {"cell": {"a": 11.437, "b": 3.125, "c": 5.41, "beta": 118.23}, "sites": [["Ga", "2a", 0, 0, 0], ["Al", "2a", 0.2479, 0, 0.5825], ["Al", "2a", 0.4992, 0, 0.4999], ["Al", "2a", 0.7503, 0, 0.0836], ["N", "2a", 0.1937, 0, 0.1936], ["N", "2a", 0.4357, 0, 0.7633], ["N", "2a", 0.6886, 0, 0.6899], ["N", "2a", 0.9389, 0, 0.2791]], "relaxed_in": "r²SCAN", "starting_structure": "an ordered model of a disordered alloy, made by putting other elements into a structure from the Materials Project or the Crystallography Open Database and relaxing it with the learned potential PET-OMat"}, "ground_state": {"method": "r²SCAN", "program": "our DFT code", "energy_above_hull_meV_per_atom": 5, "magnetic_order": "none"}, "notes_on_the_results": {"notes": ["Charges from +1 to −1 were calculated, in a supercell of 64 atoms whose images lie 9.7 Å apart. There, at one mean-value k-point, away from Γ, VASP relaxed eleven defect structures with PBEsol, and then, with r²SCAN, the best at each charge that the defect held. A relaxation stops, often at its first step in the second functional, once it is predicted to gain under 4 meV more in the first or 8 meV in the second, and that gain is counted. One that runs out of steps may have up to 50 meV left. The size correction (after Kumagai and Oba) uses a static permittivity of 8.1 to 9.4 by axis. Of three sites it is on the one that is lowest at a charge of +1, by 0.08 and 0.09 eV in PBEsol. Its other charges were started only there, and on another site its levels may differ.", "VASP then ran DD-RSH-CAM on three of the defect's structures and on the perfect cell, with the atoms held. Those are the states that were stable in r²SCAN or might become so, and the hybrid hasn't tested any other charge. The valence-band top is the perfect cell's highest level, moved by r²SCAN's step from its k-point to the true top, and the gap of 5.7 eV is DD-RSH-CAM's by our DFT code. DD-RSH-CAM's share of exact exchange falls from 100% at short range to 22% at long range, which is the inverse of the crystal's electronic permittivity, and is half way between at 0.3 Å.", "As the Fermi level rises through the gap, the defect's charge goes from +1 to 0. (+1/0) is shallow: no deeper state of its electron was found, and a hydrogen-like model with a calculated band mass of 0.29 free-electron masses binds it by roughly 0.054 eV. No negative state was found to be stable in the gap (though the crossing (+1/−1) lies only 0.39 eV inside the conduction band).", "Counting from the valence-band top, the study from r²SCAN's energies, in HSE06's gap of 4.9 eV, has (+1/0) shallow, about 0.054 eV from the conduction-band bottom by a hydrogen-like model.", "At a charge of +1, it has 4 N at 1.78 Å, where Al had 4 N at 1.88 to 1.91 Å.", "In DD-RSH-CAM some of the charge is in a band at a charge of 0, so that state is left out.", "These further numbers aren't settled. A state at a charge of 0 isn't counted, since some of the charge is in a band. If it is counted, then by DD-RSH-CAM's own states, at +1, 0 and −1, (+1/0) lies 0.18 eV inside the conduction band. The energy of so spread an electron depends on the cell. At its one k-point, the perfect crystal's lowest empty level lies 0.98 eV above the conduction-band bottom, and the electron gains up to 0.46 eV by exchange with itself.", "Another form of this crystal is 3 meV per atom lower, so this one may be unstable to a distortion that this supercell can't hold."]}, "run_times": {"this_property": ["Our DFT code, r²SCAN DFPT permittivity and Born charges with their ground state (8 atoms, 120 k-points, further k-points of its own for the field's response): 10 s on 4 vCPUs (AMD EPYC 9R45).", "Our DFT code, RPA@r²SCAN dielectric matrix at one q-point with its ground state (8 atoms, 9 k-points, 765 empty bands, 150 eV screening cutoff): 15 s on 4 vCPUs (Intel Xeon).", "Our DFT code, DD-RSH-CAM single point (8 atoms, 72 k-points): 17 s on 16 vCPUs (AMD EPYC).", "Our DFT code, r²SCAN single point (8 atoms, 120 k-points): 4 s on 4 vCPUs (Intel Xeon 6975P-C).", "Our DFT code, HSE06 single point (8 atoms, 72 k-points): 10 s on 16 vCPUs (AMD EPYC).", "Our DFT code, r²SCAN single point with band energies (8 atoms, 243 k-points, bands at 4 k-points): 7 s on 4 vCPUs (AMD EPYC 9R45).", "Our DFT code, r²SCAN DFPT Γ-point phonons, permittivity and Born charges with their ground state (8 atoms, 120 k-points, further k-points of its own for the field's response): 43 s on 4 vCPUs (Intel Xeon Platinum 8488C).", "pydefect, finite-size charge corrections, 15 runs: 2 to 3 s each on 4 vCPUs, summing to 32 s.", "Its runs, timed or not, include those on the perfect crystal, and the semilocal search for the defect's structures."]}}